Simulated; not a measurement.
{"material": "amorphous Zn₄₃Sn₃₇In₂₀ oxide", "nominal_atomic_percent": {"In": 8.1, "O": 59.51, "Sn": 14.98, "Zn": 17.41}, "how_its_cells_were_made": "The learned potential PET-MAD-S 1.6 cooled 6 melts of about 100 atoms (starting temperature 3100 to 3700 K) at 69 to 81 K/ps, with its pressure corrected to DFT's, to 45% of their starting temperature, and then to 300 K in a few ps. VASP, in r²SCAN+rVV10 without spin, then relaxed each glass's atoms and volume at 0 K. Springs kept the hot anions from pairing. So fast a quench leaves more disorder than a real glass has, and the composition may really crystallise or unmix.", "cell": "Number 2 of 6. One cell's values scatter about the glass's.", "atoms_in_the_cell": {"In": 8, "O": 60, "Sn": 15, "Zn": 18}, "structure": {"method": "A learned potential's quench, last relaxed in r²SCAN+rVV10 by our DFT code.", "cubic_cell_side_angstrom": 10.774, "positions_angstrom": {"In": [[8.65, 8.53, 1.73], [8.21, 3.43, 2.98], [7.31, 8.12, 7.19], [5.08, 4.4, 0.93], [0.73, 2.35, 8.42], [2.67, 10.21, 3.69], [5.93, 1.21, 6.05], [5.19, 9.88, 1.55]], "O": [[9.36, 10.32, 0.69], [6.55, 10.28, 7.44], [0.92, 0.41, 4.11], [6.81, 0.58, 2.16], [7.75, 7.73, 5.16], [3.47, 5.79, 1.54], [8.81, 9.16, 8.31], [1.52, 0.73, 7.16], [1.47, 2.53, 1.99], [8.3, 4.44, 9.34], [7.04, 2.06, 4.33], [5.19, 6.49, 3.61], [9.54, 3.95, 4.61], [7.19, 1.0, 9.6], [9.87, 1.16, 8.91], [6.06, 6.21, 0.47], [4.69, 3.67, 2.87], [9.39, 9.67, 3.37], [7.11, 4.84, 4.19], [0.2, 8.05, 1.14], [3.63, 6.55, 8.98], [10.42, 3.67, 7.27], [1.84, 5.74, 7.27], [3.74, 0.25, 5.48], [1.67, 10.47, 1.52], [4.24, 8.85, 3.37], [9.39, 6.89, 3.17], [6.33, 7.09, 8.65], [8.87, 7.01, 0.23], [2.52, 8.19, 6.61], [9.33, 4.63, 1.53], [6.72, 8.58, 2.36], [5.17, 8.0, 6.15], [6.13, 9.3, 10.4], [3.38, 3.25, 0.24], [0.93, 9.19, 9.52], [6.52, 10.23, 4.77], [4.63, 2.78, 5.39], [5.16, 5.16, 6.62], [1.63, 2.98, 5.12], [3.96, 9.52, 8.57], [10.66, 6.75, 8.62], [4.47, 0.64, 0.04], [10.64, 6.26, 5.53], [7.02, 3.59, 1.17], [0.95, 5.2, 0.06], [4.66, 1.47, 7.88], [7.52, 2.19, 7.24], [3.93, 0.75, 2.54], [2.56, 3.21, 7.83], [3.76, 8.41, 0.65], [1.73, 8.24, 3.6], [8.13, 5.82, 6.93], [1.63, 1.18, 9.96], [1.21, 5.47, 2.86], [10.56, 8.93, 5.98], [9.13, 0.7, 5.88], [9.46, 1.65, 2.94], [5.63, 4.03, 9.45], [3.18, 5.7, 4.92]], "Sn": [[2.1, 4.32, 1.47], [10.57, 6.19, 1.61], [8.41, 0.33, 7.86], [7.85, 5.27, 0.29], [8.69, 5.88, 4.96], [3.71, 6.53, 6.84], [5.02, 7.59, 10.07], [2.95, 1.99, 6.24], [0.68, 7.48, 6.93], [5.4, 0.01, 9.15], [6.03, 8.26, 4.23], [8.11, 0.36, 3.91], [2.77, 1.31, 0.9], [3.18, 6.91, 3.24], [5.09, 4.67, 4.61]], "Zn": [[5.43, 1.88, 3.07], [10.62, 8.19, 4.15], [0.22, 10.77, 5.86], [1.88, 8.75, 0.5], [4.08, 3.14, 8.92], [7.15, 2.87, 9.07], [9.0, 2.82, 6.11], [7.81, 0.66, 0.57], [9.57, 5.2, 8.1], [9.91, 8.21, 9.68], [10.76, 0.01, 10.23], [0.95, 4.6, 5.83], [2.2, 10.34, 8.63], [1.77, 5.91, 9.26], [4.0, 9.5, 6.61], [0.46, 2.34, 3.74], [6.5, 5.25, 8.03], [10.68, 0.03, 2.33]]}}, "density": {"method": "The volume that VASP's r²SCAN+rVV10 gave after the learned potential's quench.", "known_error": "It was 4% from the measured density (root mean square) in 45 oxide glasses and dense films.", "g_per_cm3": 6.42}, "thermal_conductivity": {"method": "Calculated by the harmonic theory of Allen and Feldman, in r²SCAN+rVV10 without spin, by our plane-wave PAW DFT code. That relaxed the cell's atoms again at its volume, to 0.003 eV/Å, and found its force constants by perturbation theory, at 500 eV and Γ. They were interpolated to 4×4×4 wavevectors, with the long-ranged forces of the Born charges. A mode's diffusivity sums its couplings to the others by the heat flux, and we gave that sum's delta function a Gaussian's standard deviation of 1 meV, which is four spacings of the lower half of the modes. The modes have Bose–Einstein statistics, and the structure is frozen at every temperature. Anharmonicity, the long free paths of sound waves, any electrons' heat and a film's interfaces are left out.", "known_error": "It usually reads low, and it failed its check on films. For about 55 bulk oxide glasses at room temperature, it gave a median 0.8 of the measured value, and 0.65 to 1.1 for eight in ten. About a quarter of those were measured as diffusivities, which we multiplied by our own heat capacities. For 19 oxide and nitride films the median was 0.8 too, but that range was 0.5 to 1.6, and it predicted the changes between one laboratory's films no better than assuming none. In–Zn and In–Ga–Zn oxides read 0.45 to 0.75, and no oxide of Hf or Zr could be checked. Other temperatures are nearly unchecked, and the cold values can be much lower still, as Si₃N₄'s was at 100 K.", "at_300_k_w_per_m_k": 0.804, "along_x_y_and_z_at_300_k_w_per_m_k": [0.843, 0.787, 0.781], "by_temperature_w_per_m_k": {"100 K": 0.449, "150 K": 0.591, "200 K": 0.69, "250 K": 0.757, "300 K": 0.804, "400 K": 0.86, "500 K": 0.89, "600 K": 0.908}}, "dielectric_response": {"method": "Perturbation theory in r²SCAN+rVV10 by our DFT code, on a shifted 2×2×2 mesh, with the ions' part from the harmonic modes at Γ. One soft mode can dominate that part in a cell.", "known_error": "These weren't themselves checked against measurements. In 356 oxide cells both constants were a median 2% above those of a method in VASP, whose static constant erred by about 25% against measured oxides. That one was 1.6 to 1.8 times too high for five of nine films with much La or Zr, and only 0.4 to 0.6 of the four highest measured constants, those of Nb₂O₅, SrTa₂O₆, LaLuO₃ and a bismuth borate.", "electronic_dielectric_constant": 4.32, "static_dielectric_constant": 15.3, "mean_born_charges_e": {"In": 3.31, "O": -2.09, "Sn": 3.96, "Zn": 2.18}}, "run_times": ["r²SCAN+rVV10 relaxation, perturbation theory with a field and Allen–Feldman sums in our DFT code (101 atoms): 615 s on 16 vCPUs (AMD EPYC)."]}